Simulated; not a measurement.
{"formula": "V4O5F7", "space_group": "P1", "property": "magnetic ordering temperature, exchange couplings and magnons", "method": {"name": "r²SCAN+U (U = 1 eV on V) fit to collinear orders' energies, with a classical Monte Carlo", "program": "The DFT code and UppASD 6.0.2", "known_error": "On oxides and fluorides with a U it was mostly too low, and came within a quarter of the measured ordering temperature for 7 of 9 in our first test but only 1 of 11 in a second, where it gave 0.1 to 2 times the measured one, and it was far too high for a ferromagnetic iodide."}, "notes": ["The couplings are from the energies of collinear orders, with the relaxed crystal held. 23 runs were made, in cells of up to 32 atoms. The k-meshes have 30 to 60 points.", "The Curie–Weiss temperature is much rougher than an ordering temperature, and can have the wrong sign where couplings compete.", "A coupling's neighbours are the number of such pairs that an atom of its first site has, on average.", "With the same couplings, quantum spins S would have mean-field and Curie–Weiss temperatures (S + 1)/S times as large as these classical ones.", "With a U the couplings and magnons may still be too strong. Classical spins order too low, which can hide that in the temperature.", "An element's sites are numbered as they come in the structure.", "The remaining notes are on the crystal's structure and ground state.", "In our tests on five chlorides and bromides, the gap in r²SCAN with a U was up to 1.5 eV too narrow. We have tested no fluoride, whose gap may be several eV too narrow.", "r²SCAN+U can choose the wrong magnetic order, or give one to a crystal that really has none.", "A U can give moments to a compound with one d electron that really has none, as it does the metal SrVO₃, and VO₂, whose ions really pair."], "caution": "Some of these results are doubtful; see the notes after them.", "values": {"neel_temperature_K": 33, "mean_field_temperature_K": 199, "curie_weiss_temperature_K": 168, "model_keeps_the_order": true, "magnon_bandwidth_meV": 215, "fastest_magnon_speed_km_per_s": 5.1, "mean_spins_with_what_they_induce_μB": {"V1": 1.0, "V2": 1.0, "V4": 1.0}, "chief_couplings": [{"pair": "V1–V4", "distance_Å": 3.49, "neighbours": 1, "spins": "parallel", "J_meV": 21.3}, {"pair": "V1–V2", "distance_Å": 3.51, "neighbours": 1, "spins": "parallel", "J_meV": 22.1}, {"pair": "V1–V2", "distance_Å": 3.54, "neighbours": 1, "spins": "parallel", "J_meV": 23.8}, {"pair": "V2–V4", "distance_Å": 5.04, "neighbours": 1, "spins": "opposed", "J_meV": -2.0}]}, "structure": {"cell": {"a": 5.112, "b": 5.242, "c": 8.903, "alpha": 72.96, "beta": 89.68, "gamma": 61.26}, "sites": [["V", "1a", 0, 0, 0], ["V", "1a", 0.2183, 0.5182, 0.7651], ["V", "1a", 0.5417, 0.0157, 0.5031], ["V", "1a", 0.7772, 0.5241, 0.2591], ["O", "1a", 0.0333, 0.7993, 0.8828], ["O", "1a", 0.0864, 0.2904, 0.8549], ["O", "1a", 0.569, 0.2635, 0.3527], ["O", "1a", 0.9003, 0.7812, 0.5917], ["O", "1a", 0.9105, 0.754, 0.1815], ["F", "1a", 0.0826, 0.2499, 0.4419], ["F", "1a", 0.4145, 0.7569, 0.6757], ["F", "1a", 0.4232, 0.7543, 0.0949], ["F", "1a", 0.4573, 0.2549, 0.6412], ["F", "1a", 0.5289, 0.7626, 0.3917], ["F", "1a", 0.5767, 0.29, 0.9351], ["F", "1a", 0.9738, 0.2362, 0.1501]], "relaxed_in": "r²SCAN+U (U = 1 eV on V)", "starting_structure": "a calculated one from the Materials Project"}, "ground_state": {"method": "r²SCAN+U", "program": "dft", "energy_above_hull_meV_per_atom": 10, "magnetic_order": "antiferromagnetic"}, "notes_on_the_results": {"notes": ["They are fitted to E = −Σ J e·e over pairs of unit vectors, so a positive J favours parallel spins. There are 8 couplings, out to 5.0 Å, which take in those of longer bonds. Of the couplings, 4 are too small to tell from none, and taken as none. The fit misses the energies by 1.0 meV per spin, where those energies span 47 meV per spin. So large a misfit could hide weak couplings that matter, so the results are rough.", "All of one atom's couplings add up to: V1 +67.2, V2 +47.9, V4 +23.4 meV. In such a sum each counts as positive where it favours this order. In the model, parallel spins lie 1.3 meV per spin above this order, with the structure held.", "In the model this order is stable against every small turn, so no spiral, canting or other order lies lower.", "In one direction its order has next to no stiffness, since its layers or chains are hardly coupled or since couplings cancel, and a lone layer or chain of such spins never quite orders. So the Monte Carlo's figure is only an estimate: the temperature at which the order spreads across the finite sample that was simulated, or across one of its layers. Whether and where the real crystal orders would depend on its anisotropy and on quantum fluctuations, which are left out.", "The magnons are from linear spin-wave theory without anisotropy. The long waves' speed in the slowest direction couldn't be settled."]}, "run_times": {"this_property": ["r²SCAN+U single point, 23 runs (spin-polarised): from 9 s (16 atoms, 60 k-points) to 35 s (32 atoms, 30 k-points) on 16 vCPUs (AMD EPYC), summing to 8.5 min.", "UppASD, classical Heisenberg Monte Carlo temperature scan with the model's ground state and spin waves (6 spins and 8 couplings per cell, supercells of some thousands of spins): 26 s on 16 vCPUs (AMD EPYC).", "Together these used 2.4 vCPU-hours."]}}